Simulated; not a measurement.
{"formula": "CaYPd2", "space_group": "Fm-3m", "property": "orbital make-up of the electronic states", "method": {"name": "r²SCAN, with Löwdin's projections of the states", "program": "our DFT code", "known_error": "In our tests on 61 crystals, our DFT code and VASP agreed within 0.05 eV on a centre and 1 point on a share nine times in ten, but another choice of orbitals often changes a share by 10 to 60% of itself, and typically moves a centre by 0.1 eV, or by 0.3 for an early metal's d and 0.7 for a metal's p."}, "notes": ["Our DFT code projects the states on free atoms' orbitals, made orthogonal by Löwdin's method, and our own script averages over energy, so counts and shares are approximate.", "A shell's centre is the mean energy of the middle 80% of its filled states, over all its element's atoms, and its marks are the means around their 10% and 90% points. Its count includes its share of the bonds, so a formally empty shell has one too.", "Energies are from the Fermi level, and states are counted down to −12 eV, or −17 for Y 4d. A shell may have gaps between its marks, so its centre is a mean and needn't be a level. Weight in a distant band can pull a mark far out, and the centre too.", "Densities of states are of both spins, and are converged to about 5%, except beside narrow peaks and in dips. Those at the Fermi level are averaged over about 0.1 eV, so beside a steep edge they take in its tail.", "The rest of the states lies in shells that aren't named, such as most elements' outer s, or in no orbital, as between the atoms. Most metals' empty p shells aren't projected on, so their neighbours' counts and shares take in part of that weight.", "The empty d shell of Ca is projected on for the shares, and not for the counts.", "The d shells of Ca and Y are wide enough to take in part of the neighbours' states, so their weight in the filled states and at the Fermi level can be too high."], "values": {"filled_shells": {"Y 4d": {"electrons_per_atom": 2.0, "centre_eV": -2.34, "lower_mark_eV": -4.0, "upper_mark_eV": -0.3}, "Pd 4d": {"electrons_per_atom": 9.5, "centre_eV": -3.18, "lower_mark_eV": -3.9, "upper_mark_eV": -2.4}}, "states_at_the_fermi_level_per_eV_per_atom": 0.49, "mean_states_per_eV_per_atom_in_ranges_from_the_fermi_level": {"−1.5 to 0 eV": 0.41, "−0.3 to 0 eV": 0.45, "0 to 0.3 eV": 0.53, "0 to 1.5 eV": 0.61}, "shares_at_the_fermi_level_percent": {"Y 4d": 42, "Ca 3d": 17, "Pd 4d": 12, "the rest": 29}, "states_at_the_fermi_level_per_eV_per_atom_of_its_element": {"Ca 3d": 0.34, "Y 4d": 0.83, "Pd 4d": 0.12}}, "structure": {"cell": {"a": 6.983}, "sites": [["Ca", "4a", 0, 0, 0], ["Y", "4b", 0.5, 0.5, 0.5], ["Pd", "8c", 0.25, 0.25, 0.25]], "relaxed_in": "r²SCAN", "starting_structure": "a calculated one from the Materials Project"}, "ground_state": {"method": "r²SCAN", "program": "our DFT code", "energy_above_hull_meV_per_atom": 24, "magnetic_order": "none"}, "notes_on_the_results": {"notes": ["Within 1.5 eV of the Fermi level the density of states, per eV and atom and averaged over about 0.1 eV, is highest (0.69) at +1.35 eV. Within 1.5 eV of the Fermi level it is lowest (0.26) at −0.45 eV.", "The remaining notes are on the crystal's structure and ground state.", "The crystal lies 24 meV per atom above another structure of this formula, one from Alexandria in space group P4/mmm."]}, "run_times": {"this_property": ["Our DFT code, r²SCAN single point with density of states, 2 runs (4 atoms, 9×9×9 k-mesh, 16×16×16 k-mesh for the density of states): 14 to 22 s each on 4 vCPUs (Intel Xeon).", "Of these, the runs added for the analysis of the shells (methods run: r²SCAN) used 88 vCPU-seconds.", "Of these, the runs added for the analysis of the Fermi level (methods run: r²SCAN) used 56 vCPU-seconds.", "A calculation may also rest on runs that weren't added for it."]}}